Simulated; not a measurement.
{"formula": "HfTiCSe", "space_group": "P-6m2", "property": "electric field gradients and quadrupole couplings", "method": {"name": "r²SCAN", "program": "dft", "known_error": "In our tests on 74 crystals, 83 quadrupole couplings of various elements lay typically 10% from the measured ones, and within 25% four times in five, though small ones can be far off."}, "notes": ["The gradients are for atoms at rest. Vzz is the tensor's principal value of largest size. A coupling is the size of eQVzz/h, for the isotope's tabulated quadrupole moment Q (Stone, IAEA, INDC(NDS)-0833, 2021). A site's number counts its element's sites in the structure's order.", "Spin–orbit coupling is left out, which can move the gradients at and beside Hf. In our tests it moved some heavy elements' by next to nothing, and Bi's in Bi₂Se₃ by over half."], "caution": "Some of these results are doubtful; see the notes after them.", "structure": {"cell": {"a": 3.361, "c": 12.006}, "sites": [["Hf", "2g", 0, 0, 0.3374], ["Ti", "2h", "1/3", "2/3", 0.1494], ["C", "2i", "2/3", "1/3", 0.2391], ["Se", "1a", 0, 0, 0], ["Se", "1d", "1/3", "2/3", 0.5]], "relaxed_in": "r²SCAN", "starting_structure": "a calculated one from the Open Quantum Materials Database"}, "values": {"sites": {"Hf": {"Vzz_1e21_V_per_m2": 7.44, "asymmetry": 0.0, "isotope": "177Hf", "quadrupole_coupling_size_MHz": 606, "highest_NQR_line_MHz": 130}, "Ti": {"Vzz_1e21_V_per_m2": 0.61, "asymmetry": 0.0, "Vzz_axis": "along c", "isotope": "49Ti", "quadrupole_coupling_size_MHz": 3.64, "highest_NQR_line_MHz": 0.779}, "C": {"Vzz_1e21_V_per_m2": 0.31, "asymmetry": 0.0}, "Se1": {"Vzz_1e21_V_per_m2": 4.05, "asymmetry": 0.0}, "Se2": {"Vzz_1e21_V_per_m2": 10.7, "asymmetry": 0.0}}}, "ground_state": {"method": "r²SCAN", "program": "dft", "energy_above_hull_meV_per_atom": 15, "magnetic_order": "none"}, "notes_on_the_results": {"notes": ["At Hf, C, Se1 and Se2, a coarser mesh of k-points may change the gradient by up to a quarter, or by 0.04 × 10²¹ V/m² where it is small."]}, "run_times": {"this_property": ["r²SCAN single point with electric field gradients (8 atoms, 4,032 k-points): 33 s on 16 vCPUs (Intel Xeon).", "r²SCAN single point with electric field gradients (8 atoms, 2,166 k-points): 93 s on 4 vCPUs (Intel Xeon).", "Together these used 15 vCPU-minutes."]}}